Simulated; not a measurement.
{"formula": "C13H11CuN3O6", "space_group": "P-1", "property": "effective masses", "method": {"name": "r²SCAN+rVV10 without spin–orbit coupling or phonons, as the bare bands' conductivity masses, averaged over each edge's carriers at 300 K", "program": "The DFT code and BoltzTraP2 26.3.1"}, "notes": ["A carrier's mass is the harmonic mean over directions.", "The distance to the next band is the least at one k-point, among the states within 0.1 eV of the edge.", "A density-of-states mass is that of one band with both spins which would hold as many carriers.", "The moments are held in their order, which a real crystal may have lost at 300 K. Another order, even of nearly the same energy, can halve or double a heavy mass.", "Values are capped at 50 mₑ. A heavier mass is only rough, and the interpolation's noise can make it far too light.", "Coordinates of k are in the reciprocal axes of the conventional cell.", "The remaining notes are on the crystal's structure and ground state.", "r²SCAN binds monovalent Cu in oxides too weakly against divalent Cu and the metal, by about 0.1 eV for each Cu atom in our test against measurement. So it makes Cu₂O unstable against CuO and Cu, though the real one is stable.", "Without a U, the gap in r²SCAN+rVV10 of a compound with moments on an open d shell can be several times too narrow.", "r²SCAN+rVV10 can choose the wrong magnetic order, or give one to a crystal that really has none."], "caution": "Some of these results are doubtful; see the notes after them.", "structure": {"cell": {"a": 6.682, "b": 7.038, "c": 14.858, "alpha": 75.37, "beta": 87.21, "gamma": 68.87}, "sites": [["Cu", "2i", 0.1018, 0.4321, 0.2312], ["C", "2i", -0.0017, 0.1841, 0.5932], ["C", "2i", 0.0781, 0.7053, 0.3396], ["C", "2i", 0.1492, 0.1571, 0.1151], ["C", "2i", 0.1746, 0.2097, 0.5446], ["C", "2i", 0.1798, 0.4529, 0.6301], ["C", "2i", 0.1932, 0.0784, 0.0375], ["C", "2i", 0.2498, 0.6087, 0.661], ["C", "2i", 0.2622, 0.709, 0.2776], ["C", "2i", 0.2597, 0.4337, 0.0469], ["C", "2i", 0.2659, 0.3472, 0.5618], ["C", "2i", 0.2692, 0.1862, 0.9595], ["C", "2i", 0.3042, 0.3671, 0.9659], ["C", "2i", 0.3122, 0.1206, 0.8733], ["O", "2i", 0.1564, 0.6624, 0.734], ["O", "2i", 0.2861, 0.6069, 0.2148], ["O", "2i", 0.3162, 0.9303, 0.7769], ["O", "2i", 0.3151, 0.1645, 0.3407], ["O", "2i", 0.3771, 0.806, 0.2882], ["O", "2i", 0.3825, 0.6762, 0.6177], ["N", "2i", 0.0159, 0.4206, 0.6769], ["N", "2i", 0.1808, 0.3318, 0.1204], ["N", "2i", 0.2653, 0.9652, 0.8631], ["H", "2i", 0.0779, 0.9198, 0.4193], ["H", "2i", 0.0852, 0.081, 0.1756], ["H", "2i", 0.1672, 0.9353, 0.0378], ["H", "2i", 0.2398, 0.1258, 0.4916], ["H", "2i", 0.2614, 0.8202, 0.7712], ["H", "2i", 0.2842, 0.5728, 0.0544], ["H", "2i", 0.3626, 0.0323, 0.3218], ["H", "2i", 0.3626, 0.4561, 0.9071], ["H", "2i", 0.4011, 0.3703, 0.5236], ["H", "2i", 0.3866, 0.2033, 0.8179], ["H", "2i", 0.4429, 0.197, 0.3479]], "relaxed_in": "r²SCAN+rVV10", "starting_structure": "a measured one from the Crystallography Open Database"}, "values": {"electron_mass_mₑ": "over 50", "electron_masses_by_direction_mₑ": {"at 23° from [11−1]": 36, "at 14° from b": "over 50", "at 26° from [1−11]": "over 50"}, "electron_density_of_states_mass_mₑ": 14, "effective_density_of_conduction_states_at_300_K_per_cm3": 1.4e+21, "conduction_bottom_at": "Γ", "distance_to_the_next_conduction_band_of_its_spin_eV": 0.0, "distance_to_the_conduction_bottom_of_the_other_spin_eV": 0.64, "hole_mass_mₑ": 36, "hole_masses_by_direction_mₑ": {"at 19° from [10−1]": 21, "at 16° from b": 33, "at 28° from [1−11]": "over 50"}, "hole_density_of_states_mass_mₑ": 9.8, "effective_density_of_valence_states_at_300_K_per_cm3": 7.7e+20, "valence_top_at": "zone-boundary point k = (0.5, 0.5, 0)", "distance_to_the_next_valence_band_of_its_spin_eV": 0.01, "distance_to_the_valence_top_of_the_other_spin_eV": 0.22}, "ground_state": {"method": "r²SCAN+rVV10", "program": "dft", "energy_above_hull_meV_per_atom": 256, "magnetic_order": "ferromagnetic", "kind_of_order_is_decided_in_this_method": false}, "notes_on_the_results": {"notes": ["Electrons, whose edge lies at Γ: 36.2 mₑ at 23° from [11−1], 140 at 14° from b and 470 at 26° from [1−11], with a harmonic mean of 81. Their density-of-states mass, that of one band with both spins which would hold as many carriers as all their valleys do, is 14.4 mₑ. At the edge's own wavevector, the next band of its spin lies 0.03 eV higher. Among the states within 0.1 eV of the edge, that vertical distance falls to zero. The other spin's edge lies about 0.64 eV higher.", "Holes, whose edge lies at the zone-boundary point k = (0.5, 0.5, 0): 20.6 mₑ at 19° from [10−1], 33.0 at 16° from b and 240 at 28° from [1−11], with a harmonic mean of 36.2. Their density-of-states mass, that of one band with both spins which would hold as many carriers as all their valleys do, is 9.77 mₑ. At the edge's own wavevector, the next band of its spin lies 0.04 eV lower. Among the states within 0.1 eV of the edge, that vertical distance falls to about 0.01 eV. The other spin's edge lies about 0.22 eV lower.", "HSE06 puts the conduction bottom at zone-boundary point k = (0, 0, 0.5), so the electrons' masses may differ from these.", "HSE06 puts the valence top in the other spin, so the holes' masses may differ from these.", "The gap of these bands, 1.76 eV, is well under HSE06's, 3.65, but HSE06 can overstate the gaps of such compounds, so either may be the nearer.", "The interpolation failed our checks on a uniform k-mesh of 96 points, so these masses are from one of 252, with any finer points near the band edges.", "The remaining notes are on the crystal's structure and ground state.", "The magnetic order is undecided, since the lowest states are too close to rank with confidence."], "on_the_method": {"known_error": "We have no test on magnets or on crystals of molecules or on bands as narrow as its electrons' and holes', whose masses depend strongly on the functional, and whose real carriers often hop as small polarons."}}, "run_times": {"this_property": ["r²SCAN+rVV10 single point with band energies, 10 runs (68 atoms, 72 k-points, spin-polarised): from 91 s (bands at 40 k-points) to 6.7 min (bands at 320 k-points) on 16 vCPUs (Intel Xeon), summing to 37 min.", "BoltzTraP2, band interpolation and Boltzmann transport, 2 runs (68 atoms, 8 bands): 3 s (52 irreducible k-points) and 3 s (491 irreducible k-points) on 4 vCPUs (Intel Xeon).", "Together these used 10 vCPU-hours."]}}